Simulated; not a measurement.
{"formula": "Li3OsH7", "space_group": "Cm", "property": "refractive index and optical absorption", "method": {"name": "r²SCAN by independent particles, moved to HSE06's gap, without excitons, local fields, phonons or spin–orbit coupling", "program": "dft", "known_error": "In our tests on 54 crystals with direct gaps over 1.2 eV, it missed the refractive index measured below the gap by 3% on average, while Abbe numbers were about a quarter too high, and absorption near the edge was often only half the measured."}, "notes": ["If p, d or f levels of Os form a band edge, spin–orbit coupling mixes them, which can brighten a weak or forbidden transition, though not one that parity forbids, and can shrink the spread between polarisations.", "If this gap lies between the filled and the empty d levels of Os, excitations within that shell can absorb light far below it.", "The onsets share the error of HSE06's gap. In our tests on 13 compounds of Ru, Rh or Os without moments, to which it gave under 2.3 eV, HSE06's gap was always wider than the measured one, by 0.35 eV on average.", "Coordinates of k are in the reciprocal axes of the conventional cell.", "The remaining notes are on the crystal's structure and ground state.", "The gap in r²SCAN is typically 20 to 30% too narrow, by our tests.", "With spin–orbit coupling a gap in r²SCAN is usually too narrow, so it needn't be nearer the real one than the gap without."], "caution": "Some of these results are doubtful; see the notes after them.", "structure": {"cell": {"a": 6.788, "b": 6.835, "c": 4.923, "beta": 131.02}, "sites": [["Li", "2a", 0, 0, 0], ["Li", "4b", -0.0035, 0.2794, 0.5349], ["Os", "2a", 0.5377, 0, 0.0823], ["H", "2a", 0.3581, 0, 0.2096], ["H", "2a", 0.6983, 0, 0.9285], ["H", "2a", 0.8355, 0, 0.4961], ["H", "4b", 0.108, 0.2669, 0.2089], ["H", "4b", 0.3162, 0.1377, 0.7325]], "relaxed_in": "r²SCAN", "starting_structure": "a calculated one from the Alexandria database"}, "values": {"refractive_index_at_long_wavelengths": 2.01, "electronic_permittivity": 4.03, "refractive_index_at_589_nm": 2.06, "refractive_index_at_589_nm_by_polarisation": {"at 7° from a": 2.03, "along b": 2.05, "nearly perpendicular to the ab plane": 2.09}, "birefringence_at_long_wavelengths": 0.056, "birefringence_at_589_nm": 0.062, "abbe_number": 30, "onset_of_direct_absorption_at_1_per_μm_eV": 4.63, "onset_above_band_gap_eV": 0.15, "onset_of_direct_absorption_at_10_per_μm_eV": 4.98, "direct_absorption_at_589_nm_per_μm": 0, "efficiency_of_an_ideal_solar_cell_0.5_μm_thick_by_direct_absorption_percent": 0.0}, "ground_state": {"method": "r²SCAN", "program": "dft", "energy_above_hull_meV_per_atom": 40, "magnetic_order": "none"}, "notes_on_the_results": {"notes": ["Every transition is moved up by 0.89 eV, which makes the least direct gap 4.48 eV, as in HSE06. That is also its band gap.", "The transition across r²SCAN's least direct gap, at a point near k = (0.94, 0, −0.59), is weak: its Kane energy 2|p|²/m is 0.02 eV, as a mean over polarisations. The first transition at that point whose mean Kane energy is 1 eV or more lies 2.69 eV higher.", "Some polarisation reaches 1 per μm at 4.61 eV, and at 4.75 eV all of them do, a spread of 0.14 eV. The first polarisation lies at 59° from a and the last along b, 90° apart.", "Up to 11 eV, the mean ε₂, smoothed by 0.1 eV, has peaks of 1.6 at 5.6 eV and 7.7 at 9.1 eV.", "Spin–orbit coupling, which is left out, narrows the least direct gap by 0.19 eV, and may move the onsets by as much.", "The remaining notes are on the crystal's structure and ground state.", "The crystal lies 40 meV per atom above another structure of this formula, one built by analogy with a form of Na₃OsH₇, in space group P4_2/mnm."]}, "run_times": {"this_property": ["HSE06 single point with band energies (11 atoms, 60 k-points, bands at 7 k-points): 12 s on 16 vCPUs (AMD EPYC).", "r²SCAN single point with independent-particle optics (11 atoms, 192 k-points, 96-point k-mesh for the optics, 46 bands, k·p interpolation between the k-points): 38 s on 4 vCPUs (Intel Xeon).", "r²SCAN single point with independent-particle optics (11 atoms, 192 k-points, 1 k-point for the optics, 22 empty bands): 12 s on 4 vCPUs (AMD EPYC).", "Together these used 6.5 vCPU-minutes."]}}